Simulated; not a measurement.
{"formula": "RuSe2", "space_group": "Pa-3", "property": "point defect", "of": {"defect": "As on Se's site"}, "method": {"name": "DD-RSH-CAM supercell at one k-point, with the atoms held where r²SCAN left them after a search in PBEsol, and corrected for its size", "program": "VASP 6.6.1, with our DFT code for the band gap and the permittivities, and pydefect 0.10.1 for the correction", "known_error": "Four deep acceptors' levels were 0.4 to 1.2 eV deeper than measured."}, "notes": ["Charges from +1 to −1 were calculated, in a supercell of 48 atoms whose images lie 10.3 Å apart. There, at one mean-value k-point, away from Γ, VASP relaxed eight defect structures with PBEsol, and then, with r²SCAN, the best at each charge that the defect held. A relaxation stops, often at its first step in the second functional, once it is predicted to gain under 4 meV more in the first or 8 meV in the second, and that gain is counted. One that runs out of steps may have up to 50 meV left. The size correction (after Kumagai and Oba) uses a static permittivity of 21.", "Only the nearest neighbours are listed, so longer bonds may be left out."], "caution": "Some of these results are doubtful; see the notes after them.", "structure": {"cell": {"a": 5.971}, "sites": [["Ru", "4a", 0, 0, 0], ["Se", "8c", 0.3803, 0.3803, 0.3803]], "relaxed_in": "r²SCAN", "starting_structure": "a measured one from the Crystallography Open Database"}, "values": {"host_band_gap_eV": 1.2, "stable_charges": [0, -1], "transition_levels": [{"charges": "0/-1", "above_valence_band_eV": null, "below_conduction_band_eV": null}]}, "ground_state": {"method": "r²SCAN", "program": "our DFT code", "energy_above_hull_meV_per_atom": 0, "magnetic_order": "none"}, "notes_on_the_results": {"notes": ["VASP then ran DD-RSH-CAM on two of the defect's structures and on the perfect cell, with the atoms held. Those are the states that were stable in r²SCAN or might become so, and the hybrid hasn't tested any other charge. The valence-band top is the perfect cell's highest level, moved by r²SCAN's step from its k-point to the true top, and the gap of 1.2 eV is DD-RSH-CAM's by our DFT code. DD-RSH-CAM's share of exact exchange falls from 100% at short range to 6% at long range, which is the inverse of the crystal's electronic permittivity, and is half way between at 0.3 Å. Where a band edge is made of d levels whose shell isn't full, DD-RSH-CAM's gap can be far too wide: by 1 to 3 eV in the monoxides from MnO to NiO (Liu et al., 2020, J. Phys.: Condens. Matter 32, 015502). In our tests it is 0.7 eV too wide in TiO₂, whose shell is empty, and in LiCoO₂, whose cobalt has no moment, it is 6.5 eV where HSE06 gives 4.2.", "A carrier is widely spread in the hybrid. In so small a cell its exchange with itself and the size correction then make its level too deep, so that isn't settled. In our tests such acceptors came out 0.15 to 0.35 eV deeper than measured.", "As the Fermi level rises through the gap, the defect's charge goes from 0 to −1. (0/−1) isn't settled, and came out 0.45 eV above the valence-band top and 0.75 eV below the conduction-band bottom. No positive state was found to be stable in the gap.", "Counting from the valence-band top, the study from r²SCAN's energies, in HSE06's gap of 1.3 eV, has (0/−1) shallow, about 0.036 eV from the valence-band top by a hydrogen-like model.", "At a charge of −1, it has 1 Se at 2.45 Å and 3 Ru at 2.48 Å, where Se had 1 Se at 2.48 Å and 3 Ru at 2.49 Å. At a charge of 0, with one unpaired electron and 45% of the atoms' spin on two Ru, it has 3 Ru at 2.45 to 2.51 Å and 1 Se at 2.45 Å, where Se had 1 Se at 2.48 Å and 3 Ru at 2.49 Å.", "At a charge of 0, DD-RSH-CAM leaves a force of 0.7 eV/Å, net of any in the perfect cell, on an atom, so that state might gain up to some tenths of an eV by relaxing. At a charge of 0 a carrier has a wide orbital, which in so small a cell gains up to 0.12 eV too much by exchange with itself, so it may be bound that much less.", "The remaining notes are on the crystal's structure and ground state.", "At its size, the gap in r²SCAN is typically 20 to 40% too narrow, by our tests, and can be under half the real one."]}, "run_times": {"this_property": ["Our DFT code, r²SCAN DFPT permittivity and Born charges with their ground state (12 atoms, 108 k-points, further k-points of its own for the field's response): 21 s on 16 vCPUs (AMD EPYC).", "Our DFT code, RPA@r²SCAN dielectric matrix at one q-point with its ground state (12 atoms, 4 k-points, 888 empty bands, 150 eV screening cutoff): 20 s on 16 vCPUs (AMD EPYC).", "Our DFT code, DD-RSH-CAM single point (12 atoms, 5×5×5 k-mesh): 89 s on 16 vCPUs (Intel Xeon).", "Our DFT code, r²SCAN single point (12 atoms, 54 k-points): 4 s on 4 vCPUs (AMD EPYC).", "Our DFT code, HSE06 single point (12 atoms, 5×5×5 k-mesh): 40 s on 16 vCPUs (Intel Xeon).", "Our DFT code, r²SCAN single point with band energies (12 atoms, 5×5×5 k-mesh, bands at 4 k-points): 4 s on 4 vCPUs (AMD EPYC).", "Our DFT code, r²SCAN DFPT Γ-point phonons, permittivity and Born charges with their ground state (12 atoms, 108 k-points, further k-points of its own for the field's response): 57 s on 16 vCPUs (AMD EPYC).", "pydefect, finite-size charge corrections, 9 runs: 1 to 2 s each on 4 vCPUs (AMD EPYC), summing to 11 s.", "Its runs, timed or not, include those on the perfect crystal, and the semilocal search for the defect's structures."]}}